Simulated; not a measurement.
{"material": "amorphous SiO₂/largely crystalline HfO₂ with an oxide layer of 50% Ho and 50% Tl", "family": "dipole layers between amorphous silica and largely crystalline hafnia", "design": {"dopant": "Ho", "codopant": "Tl", "share": 50}, "added_cations_1e14_per_cm2": {"Ho": 3.63, "Tl": 3.63}, "method": "Learned potentials made this structure. NEP89 quenched the two films, and PET-MAD relaxed them, and then, with every mass set to 25 u, melted the middle of the stack at 5000 K, held it at 3200 K for 4.5 ps, cooled it to 1400 K in 9 ps and then to 100 K, and relaxed it. r²SCAN in our DFT code at 500 eV (PAW, Γ point, dipole correction) then relaxed it for up to 12 steps, towards 0.12 eV/Å. Atoms tagged 0 stayed where the potentials put them, and those tagged 2 moved as one body. The undoped stacks' and crystalline oxides' values were calculated beforehand in our DFT code, with the same PAW files. A threshold shift is the vacuum step of a blank, which is the same stack with a layer of HfO₂, less this stack's. The learned potential is poor for open 4f shells, so it melted Y in place of Ho, and only the DFT relaxation tells the two apart. There Ho is trivalent, with its 4f electrons held in the core, so their levels are left out of the gap.", "check_against_measurements": "This method missed its check: for six elements, differences between mean shifts were 0.32 V off, where 0.25 was allowed and predicting no change gives 0.44. That supports a large change's direction, and not its size. The other quantities are unchecked. No measured shift was compared for Ho. No measured shift was compared for Tl.", "limits": "There is no silicon channel, gate metal or fixed charge, and the layer was put at the interface by hand. The potentials have no explicit long-range electrostatics. PET-MAD's energies favour large dipoles more than r²SCAN's do, so it probably exaggerates differences between layers. The slab's free faces can set its gap. The melt's height is fixed by an assumed volume for each oxide, which the added thickness mostly repeats.", "note": "This is one small glass. Its step scatters from glass to glass by 0.6 to 1.2 V, depending on the layer, so only the mean of many is a prediction. A state's shares are as our DFT code divides it among the atoms, and another division would give other shares.", "caution": "Some of these results are doubtful; see the notes after them.", "zero_of_the_shifts": "The blank only adds HfO₂ to HfO₂, which should shift nothing, yet its vacuum step lies 0.26 ± 0.05 V from that of the stack with no layer, for an unknown cause. So the zero of these shifts is unsure by about that much, and those from the blank were mostly more negative than the measured ones.", "threshold_shift_of_all_cells_V": {"mean": -0.807, "standard_error": 0.076, "cells": 126, "mean_from_the_stack_with_no_layer": -0.536}, "r2SCAN": {"vacuum_step_hafnia_less_silica_eV": -0.014, "slab_gap_eV": 3.585, "highest_filled_state_shares": {"O": 0.63, "Si": 0.0, "Hf": 0.06, "Ho": 0.0, "Tl": 0.31}, "lowest_empty_state_shares": {"O": 0.55, "Si": 0.34, "Hf": 0.01, "Ho": 0.01, "Tl": 0.1}, "threshold_shift_V": -0.954, "largest_force_left_eV_per_angstrom": 0.079, "dopants": {"Ho": {"effective_coordination_number": 5.16, "oxygen_bond_angstrom": 2.242, "share_of_its_oxygens_on_Si": 0.44, "share_of_its_oxygens_on_Hf": 0.56}, "Tl": {"effective_coordination_number": 4.22, "oxygen_bond_angstrom": 2.659, "share_of_its_oxygens_on_Si": 0.53, "share_of_its_oxygens_on_Hf": 0.58}}, "Si_O_Si_bridges": 40, "oxygens_on_one_Si": 14, "O_O_bonds": 0}, "structure_from_the_learned_potentials": {"cell_angstrom": [10.5, 10.5, 29.0], "elements": "O O O Si O O Si O O Si Si Si O O Si Si O Si O Si O Si Si Si O O Si O Si O O O Si Si O O Si O O Si O O Si O O O O O O O O O O Si O Si Si O O Si O O O O O O O O Si O O O O Hf Hf O O O O O O O O Hf Hf O O Hf O O O Hf O O O O Hf Hf O O O O Hf O Hf O O O Hf O Hf Hf O O O O O Hf Hf Hf O O O Hf Hf O O Hf O Hf O O O Hf O Hf O O O O Hf O Hf O O Ho Tl Ho Tl O O Tl Ho O O O O Ho O Tl", "tags": "0110111100111100010000100000110111010111101111010000110011100111100010102121122122212112121111111122221112222122121112211221221112222211211222111111111111111111", "positions_angstrom": [[9.99, 1.163, 5.247], [7.232, 0.574, 11.025], [1.835, 0.244, 14.443], [6.334, 0.602, 7.037], [10.428, 8.537, 9.184], [1.912, 3.624, 11.74], [2.85, 8.129, 16.283], [10.447, 9.541, 11.76], [8.33, 4.993, 7.74], [7.31, 4.896, 9.004], [0.082, 1.691, 9.137], [4.394, 8.614, 9.808], [8.264, 8.785, 10.432], [10.41, 2.884, 10.186], [10.016, 8.405, 7.628], [2.273, 7.023, 6.857], [2.165, 5.665, 5.959], [8.213, 4.872, 11.956], [5.89, 4.426, 8.323], [10.462, 2.546, 6.036], [2.137, 4.033, 8.029], [7.879, 7.685, 5.814], [3.405, 3.476, 11.055], [8.198, 4.75, 6.123], [9.816, 9.944, 7.127], [5.176, 10.099, 6.485], [4.969, 8.501, 6.707], [7.59, 0.715, 6.019], [4.682, 2.727, 13.639], [7.669, 5.39, 10.412], [8.616, 7.689, 7.252], [4.52, 3.498, 12.194], [0.497, 4.118, 11.056], [9.755, 9.4, 10.362], [2.608, 6.528, 8.382], [7.678, 2.659, 9.239], [9.007, 10.452, 5.802], [1.543, 8.173, 15.35], [3.58, 4.779, 10.118], [7.67, 1.11, 9.513], [3.661, 10.09, 9.723], [3.49, 7.952, 6.263], [7.083, 9.417, 11.334], [7.658, 6.14, 12.734], [9.362, 0.555, 9.592], [2.451, 0.73, 11.927], [8.546, 9.016, 5.05], [9.859, 4.816, 11.944], [6.987, 0.029, 8.402], [0.841, 7.789, 6.906], [8.214, 6.169, 5.28], [1.482, 3.083, 5.676], [5.7, 8.879, 10.782], [1.784, 1.432, 13.301], [6.249, 7.796, 5.969], [5.566, 3.624, 6.924], [2.331, 5.194, 9.162], [7.298, 9.21, 12.906], [1.384, 0.8, 9.434], [2.477, 4.132, 6.444], [10.492, 2.224, 7.619], [5.685, 1.459, 13.519], [3.1, 2.281, 14.028], [3.52, 2.177, 10.104], [3.515, 7.586, 10.603], [5.664, 2.043, 7.237], [4.088, 3.887, 6.296], [4.992, 8.235, 8.296], [2.753, 0.76, 10.324], [6.736, 4.058, 5.876], [0.973, 5.277, 10.019], [9.41, 3.754, 5.693], [3.367, 0.512, 21.936], [4.212, 0.631, 19.904], [1.954, 5.769, 22.421], [2.444, 7.777, 17.83], [4.473, 6.267, 19.593], [8.575, 2.27, 23.9], [8.577, 9.266, 23.902], [7.081, 5.86, 15.456], [0.839, 0.519, 22.136], [6.09, 4.02, 22.136], [0.518, 9.27, 23.948], [0.983, 4.031, 19.747], [9.871, 0.518, 23.528], [5.223, 4.675, 17.438], [1.914, 5.834, 20.314], [1.956, 9.269, 22.421], [1.879, 2.214, 20.366], [8.576, 5.77, 23.903], [1.851, 9.368, 20.293], [4.14, 4.306, 19.11], [7.177, 5.732, 20.209], [7.992, 0.381, 17.496], [9.889, 5.092, 19.263], [9.398, 7.72, 14.69], [6.078, 7.521, 19.854], [0.876, 0.84, 19.202], [8.619, 7.513, 21.943], [3.325, 9.267, 23.894], [8.619, 0.514, 21.945], [0.517, 2.27, 23.949], [2.852, 7.685, 19.759], [7.323, 9.109, 20.347], [5.632, 6.562, 16.508], [6.091, 0.521, 22.135], [3.366, 4.016, 21.938], [0.838, 4.019, 22.133], [4.619, 7.519, 23.522], [5.131, 1.592, 16.501], [7.207, 9.27, 22.428], [1.954, 2.27, 22.42], [0.648, 1.208, 17.131], [5.765, 2.269, 23.949], [9.196, 0.208, 14.84], [10.058, 2.526, 19.334], [4.671, 2.572, 19.784], [4.618, 0.518, 23.521], [9.871, 4.018, 23.527], [6.285, 3.206, 16.317], [5.921, 0.297, 18.96], [0.84, 7.518, 22.135], [6.092, 7.52, 22.137], [8.278, 3.982, 19.584], [4.619, 4.019, 23.522], [5.766, 5.768, 23.95], [7.696, 3.426, 12.32], [9.239, 1.355, 16.38], [9.776, 10.251, 19.398], [7.206, 2.27, 22.427], [3.324, 2.267, 23.891], [3.326, 5.77, 23.892], [0.519, 5.768, 23.947], [9.871, 7.518, 23.527], [4.508, 8.875, 19.926], [7.582, 7.45, 14.209], [3.368, 7.515, 21.936], [7.464, 2.247, 20.343], [3.836, 6.931, 15.788], [8.616, 4.017, 21.945], [7.206, 5.77, 22.429], [5.765, 9.271, 23.949], [7.911, 0.425, 19.626], [2.376, 3.993, 18.329], [7.948, 2.511, 15.302], [0.185, 9.323, 13.992], [4.457, 9.649, 13.478], [5.945, 9.998, 16.915], [9.824, 7.665, 19.666], [7.684, 3.485, 17.795], [3.722, 9.547, 16.288], [0.136, 6.152, 16.164], [2.843, 1.082, 16.303], [2.876, 0.619, 18.464], [6.304, 7.812, 17.922], [0.291, 1.937, 13.175], [6.214, 8.359, 15.394], [7.945, 1.57, 13.284], [5.204, 3.793, 14.712], [4.291, 6.475, 12.466]]}, "structure_after_r2SCAN": {"cell_angstrom": [10.5, 10.5, 29.0], "elements": "O O O Si O O Si O O Si Si Si O O Si Si O Si O Si O Si Si Si O O Si O Si O O O Si Si O O Si O O Si O O Si O O O O O O O O O O Si O Si Si O O Si O O O O O O O O Si O O O O Hf Hf O O O O O O O O Hf Hf O O Hf O O O Hf O O O O Hf Hf O O O O Hf O Hf O O O Hf O Hf Hf O O O O O Hf Hf Hf O O O Hf Hf O O Hf O Hf O O O Hf O Hf O O O O Hf O Hf O O Ho Tl Ho Tl O O Tl Ho O O O O Ho O Tl", "tags": "0110111100111100010000100000110111010111101111010000110011100111100010102121122122212112121111111122221112222122121112211221221112222211211222111111111111111111", "positions_angstrom": [[9.99, 1.163, 5.247], [7.173, 0.655, 11.023], [1.575, 0.315, 14.391], [6.334, 0.602, 7.037], [10.369, 8.543, 9.198], [1.87, 3.595, 11.668], [2.514, 8.247, 16.222], [10.351, 9.561, 11.775], [8.33, 4.993, 7.74], [7.31, 4.896, 9.004], [0.035, 1.697, 9.135], [4.376, 8.59, 9.809], [8.18, 8.848, 10.429], [10.345, 2.92, 10.13], [10.016, 8.405, 7.628], [2.273, 7.023, 6.857], [2.165, 5.665, 5.959], [8.188, 4.954, 11.973], [5.89, 4.426, 8.323], [10.462, 2.546, 6.036], [2.137, 4.033, 8.029], [7.879, 7.685, 5.814], [3.355, 3.422, 10.987], [8.198, 4.75, 6.123], [9.816, 9.944, 7.127], [5.176, 10.099, 6.485], [4.969, 8.501, 6.707], [7.59, 0.715, 6.019], [4.479, 2.73, 13.626], [7.644, 5.426, 10.408], [8.616, 7.689, 7.252], [4.445, 3.434, 12.141], [0.45, 4.116, 11.033], [9.685, 9.418, 10.368], [2.608, 6.528, 8.382], [7.66, 2.694, 9.22], [9.007, 10.452, 5.802], [1.224, 8.295, 15.272], [3.568, 4.739, 10.082], [7.639, 1.146, 9.511], [3.526, 9.999, 9.7], [3.49, 7.952, 6.263], [7.018, 9.505, 11.343], [7.729, 6.257, 12.759], [9.311, 0.576, 9.586], [2.366, 0.718, 11.894], [8.546, 9.016, 5.05], [9.828, 4.834, 11.923], [6.987, 0.029, 8.402], [0.841, 7.789, 6.906], [8.214, 6.169, 5.28], [1.482, 3.083, 5.676], [5.634, 8.988, 10.785], [1.612, 1.455, 13.21], [6.249, 7.796, 5.969], [5.566, 3.624, 6.924], [2.313, 5.196, 9.162], [7.233, 9.306, 12.912], [1.313, 0.779, 9.42], [2.477, 4.132, 6.444], [10.492, 2.224, 7.619], [5.493, 1.469, 13.558], [2.893, 2.314, 13.961], [3.474, 2.114, 10.047], [3.597, 7.479, 10.594], [5.664, 2.043, 7.237], [4.088, 3.887, 6.296], [4.992, 8.235, 8.296], [2.681, 0.715, 10.3], [6.736, 4.058, 5.876], [0.949, 5.287, 10.004], [9.41, 3.754, 5.693], [2.903, 0.68, 21.875], [3.809, 0.788, 19.864], [1.491, 5.937, 22.36], [2.075, 7.886, 17.753], [4.044, 6.433, 19.553], [8.111, 2.438, 23.839], [8.113, 9.434, 23.84], [6.763, 5.986, 15.432], [0.376, 0.688, 22.074], [5.627, 4.189, 22.075], [0.054, 9.438, 23.886], [0.57, 4.195, 19.672], [9.407, 0.687, 23.466], [4.831, 4.826, 17.364], [1.471, 6.008, 20.246], [1.492, 9.437, 22.36], [1.436, 2.371, 20.303], [8.112, 5.939, 23.842], [1.388, 9.53, 20.208], [3.738, 4.479, 19.043], [6.732, 5.889, 20.142], [7.561, 0.514, 17.428], [9.474, 5.248, 19.193], [9.073, 7.958, 14.904], [5.646, 7.686, 19.809], [0.492, 0.962, 19.154], [8.155, 7.682, 21.882], [2.862, 9.435, 23.833], [8.155, 0.682, 21.883], [0.053, 2.438, 23.887], [2.419, 7.844, 19.704], [6.883, 9.278, 20.285], [5.292, 6.709, 16.449], [5.628, 0.69, 22.074], [2.902, 4.184, 21.876], [0.374, 4.187, 22.072], [4.155, 7.687, 23.461], [4.738, 1.71, 16.45], [6.743, 9.438, 22.367], [1.49, 2.438, 22.359], [0.313, 1.34, 17.078], [5.301, 2.437, 23.888], [8.963, 0.463, 14.84], [9.632, 2.679, 19.232], [4.239, 2.741, 19.722], [4.154, 0.686, 23.46], [9.407, 4.186, 23.466], [5.91, 3.318, 16.312], [5.503, 0.461, 18.9], [0.376, 7.686, 22.073], [5.628, 7.689, 22.076], [7.866, 4.147, 19.557], [4.155, 4.187, 23.46], [5.302, 5.937, 23.888], [7.589, 3.542, 12.345], [8.873, 1.536, 16.442], [9.345, 10.43, 19.284], [6.742, 2.438, 22.366], [2.86, 2.435, 23.83], [2.862, 5.938, 23.831], [0.055, 5.936, 23.886], [9.407, 7.686, 23.465], [4.072, 9.04, 19.895], [7.355, 7.553, 14.244], [2.904, 7.683, 21.875], [7.03, 2.412, 20.29], [3.507, 7.064, 15.697], [8.152, 4.186, 21.883], [6.742, 5.938, 22.368], [5.301, 9.439, 23.887], [7.484, 0.594, 19.579], [1.978, 4.163, 18.266], [7.606, 2.655, 15.311], [-0.138, 9.482, 14.017], [4.166, 9.582, 13.491], [5.57, 10.129, 16.883], [9.364, 7.84, 19.593], [7.283, 3.611, 17.776], [3.38, 9.664, 16.25], [-0.094, 6.243, 16.113], [2.493, 1.178, 16.264], [2.5, 0.747, 18.412], [5.867, 7.983, 17.871], [0.15, 1.988, 12.968], [5.899, 8.49, 15.325], [7.696, 1.685, 13.332], [4.932, 3.876, 14.645], [4.532, 6.355, 12.396]]}, "notes_on_the_results": {"known_limit": "Where our DFT code holds a lanthanide's 4f shell in the core, it uses pslibrary's PAW files with an added f projector. That projector was set by agreement with VASP, so a repeat in VASP isn't wholly independent. "}, "run_times": ["melt and quench of 2 cells with the learned potential PET-MAD, 64 runs (160 atoms): 2,707 to 10,926 s each on 4 vCPUs (AMD EPYC, Intel Xeon).", "r²SCAN relaxation in our DFT code, 126 runs (160 atoms): 123 to 1,698 s each on 16 vCPUs (AMD EPYC, Intel Xeon).", "HSE06 single point in our DFT code, 4 runs (160 atoms): 469 to 783 s each on 16 vCPUs (AMD EPYC, Intel Xeon)."]}